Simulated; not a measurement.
{"formula": "Ta2RhPt", "space_group": "P4/mmm", "property": "relaxed structure and formation energy", "method": {"name": "r²SCAN", "program": "dft", "known_error": "On alloys and other crystals with few anions or none in our tests, it missed measured formation enthalpies by 0.05 eV per atom and volumes by 1.5% on average. Its competing phases and elements may have used one too. Put on one zero, their energies agreed within 0.13 meV per atom in nine of ten, but about one magnetic run in fifty ended in another state."}, "notes": ["A learned potential took the relaxation's first steps, and DFT finished it. No distortion of lower symmetry was looked for, except any that an order of spins or orbitals brings, so the crystal may be unstable against one.", "The values with spin–orbit coupling rest on a further run, with no atom moved. All the others leave it out.", "The hull is built from a list of measured and predicted phases of these elements, in the same method. Most of those were relaxed by a learned potential and then loosely by DFT, which in a few left the potential's cell as it was.", "In our tests the cohesive energies of 22 transition metals missed by 0.4 eV per atom on average, and a compound carries its elements' errors in proportion.", "The states at the Fermi level are averaged over about 0.1 eV.", "The formation energy is relative to bcc Ta, fcc Rh and fcc Pt.", "Our list of phases has no other structure of this formula, so none was compared."], "structure": {"cell": {"a": 3.99, "c": 3.982}, "sites": [["Ta", "2e", 0, 0.5, 0.5], ["Rh", "1a", 0, 0, 0], ["Pt", "1c", 0.5, 0.5, 0]], "relaxed_in": "r²SCAN", "before_relaxation": {"source": "a calculated one from the Alexandria database", "space_group": "P4/mmm", "cell": {"a": 4.013, "c": 4.021}, "sites": [["Ta", "2e", 0, 0.5, 0.5], ["Rh", "1a", 0, 0, 0], ["Pt", "1c", 0.5, 0.5, 0]]}}, "values": {"formation_energy_eV_per_atom": -0.628, "energy_above_hull_meV_per_atom": 0, "cohesive_energy_eV_per_atom": 7.39, "band_gap_eV": 0.0, "states_at_fermi_level_per_eV_per_atom": 0.62, "unenhanced_sommerfeld_coefficient_mJ_per_K2_per_mol_of_atoms": 1.45, "density_g_per_cm3": 17.29, "volume_Å3_per_atom": 15.84, "magnetic_order": "none", "formation_energy_with_spin_orbit_eV_per_atom": -0.63, "band_gap_with_spin_orbit_eV": 0.0, "states_at_fermi_level_with_spin_orbit_per_eV_per_atom": 0.61, "dimensions_of_bonding": 3, "is_polar": false, "nearest_neighbours_Å": {"Ta–Pt": 2.82, "Ta–Rh": 2.82}, "neighbours": {"Ta": "4 Rh at 2.82 Å, 4 Pt at 2.82 Å and 4 Ta at 2.82 Å [cuboctahedron]", "Rh": "8 Ta at 2.82 Å and 4 Pt at 2.82 Å [cuboctahedron]", "Pt": "8 Ta at 2.82 Å and 4 Rh at 2.82 Å [cuboctahedron]"}, "shortest_distances_of_other_pairs_Å": {"Rh–Rh": 3.98, "Pt–Pt": 3.98}, "lowest_mixture_of_other_formulas": [{"formula": "Ta4RhPt3", "space_group": "C2/m", "share_of_atoms": 0.615, "formation_energy_eV_per_atom": -0.663, "structure_is_by_analogy": true}, {"formula": "TaRh2", "space_group": "I4_1/amd", "share_of_atoms": 0.231, "formation_energy_eV_per_atom": -0.633, "structure_is_from": "our own calculations"}, {"formula": "Ta6RhPt", "space_group": "Pm-3", "share_of_atoms": 0.154, "formation_energy_eV_per_atom": -0.415, "structure_is_from": "OQMD"}], "energy_above_that_mixture_meV_per_atom": -10}, "notes_on_the_results": {"notes": ["The relaxed crystal is itself among the listed phases, one from Alexandria.", "No lower state came from starting with parallel or opposed spins."]}, "run_times": {"relaxation_and_ground_state": ["The learned potential PET-MAD, first guess at the structure, which DFT may not use (4 atoms): 12 s on 4 vCPUs (AMD EPYC).", "r²SCAN single point, 13 runs: from 5 s (4 atoms, 490 k-points, spin-polarised, light settings) to 18 s (8 atoms, 300 k-points, spin-polarised, light settings) on 4 vCPUs (AMD EPYC), summing to 2.0 min.", "r²SCAN relaxation (4 atoms, 588 k-points, 5 steps): 10 s on 4 vCPUs (AMD EPYC).", "r²SCAN relaxation (4 atoms, 3,168 k-points, 5 steps): 10 s on 16 vCPUs (AMD EPYC).", "r²SCAN single point with band energies (4 atoms, 686 k-points, bands at 307 k-points): 12 s on 4 vCPUs (AMD EPYC).", "r²SCAN single point with density of states (4 atoms, 2,000 k-points): 12 s on 4 vCPUs (AMD EPYC).", "r²SCAN+SOC single point with density of states (4 atoms, 2,000 k-points): 14 s on 16 vCPUs (AMD EPYC).", "Together these used 17 vCPU-minutes."]}}